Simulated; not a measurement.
{"capacitor": "A film of wurtzite Al₀.₈₆B₀.₁₄N (0001), 8 cation planes thick, at the polar bulk's lattice, between Mo(111) electrodes", "model": "It's a periodic stack at 0 K, which starts as one domain with abrupt, coherent interfaces, though the search may move their outermost anions. One slab of the electrode joins the film's top to the next image's bottom, which shorts the capacitor. The cell's area is 55.8 Å², each plane has 7 of the film's cations, and the electrodes are strained onto it. The alloy is one ordered arrangement, with the same composition in every layer, and its rarer cations in zigzag chains of neighbours across the film, so its gap can differ from a random alloy's. Unless a change is named, the film starts stoichiometric, in whole bilayers. Polarisation is counted from the flat, layered form's, so it points to the metal-polar face.", "method": "Plane-wave PAW DFT in VASP 6.6.1 at 520 eV, with 4 irreducible k-points, Gaussian smearing of 0.15 eV and no spin. For each face the learned potential PET-MAD proposed structures, from a basin-hopping search of the registry and the outermost atoms' places, at one orientation of the electrode. Where it found several low ones, they were ranked by three DFT steps each, in a film of 6 cation planes whose middle was held as in the bulk. The whole stack's atoms and its third cell vector were then relaxed in r²SCAN+rVV10, with PET-MAD proposing the steps. Every other method is a single point on that structure. A barrier is the distance from the Fermi level to the film's band edge, extrapolated to its outermost cations along the straight line of the electrostatic potential at its middle's atoms, whose slope is the field. In a polar (001) fluorite that line is fitted with a tail from each face, which falls to 31% a plane, so its field is the one that the middle would have without the faces' distortions. r²SCAN+rVV10's edges are those of a crystal that repeats the film's middle, on a Γ-centred mesh and without spin–orbit coupling. Each other method's edges are those, moved by its difference from r²SCAN+rVV10 in the bulk. r²SCAN+rVV10, PBEsol, LDA and RPBE, whose gaps are too small, are each self-consistent in the whole stack, as is TASK, whose gap is wider. The values with HSE06's edges keep r²SCAN+rVV10's potential and Fermi level in the stack. The polarisation is the Berry phase of the crystal that repeats the middle, and the displacement field adds the electrons' response to the film's field, by PBEsol's optical permittivity. A layer's offset is null where it lacks a fifth or more of the bulk's anions. A contact is a pair within 1.2 times the sum of its covalent radii, and isn't a bond where anions lie between two metals.", "known_errors": "These ideal interfaces miss our marks against measured ones, which are rough, oxidised and full of defects. Our 52 barriers with HSE06's edges are a mean of 0.6 eV (28%) off, counting three that we couldn't calculate as wholly wrong, and their changes between electrodes 0.47 eV (94%), with 71% of signs right. In GaN the Fermi level always came out too near the valence band, by up to 1.2 eV. In our own tests, HSE06 in the whole stack differed from its edges alone by a mean of 0.15 eV, and by up to 0.7 (25%). An electrode twice as thick moved two stacks' barriers by up to 0.07 eV (3%), and Quantum ESPRESSO matched VASP's PBEsol barriers to a mean of 0.01 eV (under 1%). The barriers' changes on switching also miss our mark. Eight are a mean of 0.7 eV (130%) from measured ones, which is worse than guessing no change. SrRuO₃'s screening length on BaTiO₃ is 2.1 and 3.4 times two measured ones. An electrode twice as thick moved two stacks' changes by 0.05 eV (14 and 10%). Faces of nearly the same energy can have very different barriers, and the search can miss a lower one. Between HfO₂, Hf₀.₅Zr₀.₅O₂ and ZrO₂ on one electrode, beyond the usual shift between those films, 30% of the barriers differed by over 0.25 eV (14% of their mean), and the worst by 2.5 eV, which can reverse the change on switching. So such a difference may come from the face that was found, and not from the film or electrode.", "numerical_checks": "The relaxation took 5 DFT points, and left a largest force of 0.022 eV/Å. A single point with spin kept some moments, but changed the energy by under 0.005 eV a cell, which is too little to tell whether the stack is magnetic. A finer k-mesh moves PBEsol's barriers by up to 0.005 eV (0.1% of its gap), and the voltage across the film from -0.699 to -0.696 V (by 0%).", "the_film's_bulk": {"lattice": "stress-free", "atoms_in_its_cell": 28, "that_cell's_r²SCAN+rVV10_edges_A": [8.015, 8.035, 4.827], "angles_deg": [90.0, 90.0, 120.0], "gaps_eV": {"r²SCAN+rVV10": 5.15, "PBEsol": 4.47, "LDA": 4.57, "RPBE": 4.58, "TASK": 6.17, "HSE06": 5.92}, "the_polar_phase's_r²SCAN+rVV10_polarisation_across_the_film_uC_per_cm2": 138.1, "its_PBEsol_optical_permittivity": 4.79}, "the_electrodes": {"crystal": "bcc Mo", "face": "Mo(111)", "r²SCAN+rVV10_bulk_a_b_c_A": [3.14, 3.14, 3.14], "principal_strains_to_fit_the_film_percent": [4.5, 4.2], "atomic_planes": 9, "atoms_in_its_first_plane": {"Mo": 3}}, "on_switching": {"about": "The downward state is the upward one inverted. Each polarity has its own lowest interfaces, so these include any change in their bonding or registry, which a real electrode may not follow. The effective screening length is ε₀ times the barrier's change over the displacement field's, and is negative where that bonding outweighs the imperfect screening.", "either_electrode": {"electron_barrier_with_the_polarisation_pointing_away_less_towards_it_eV": {"r²SCAN+rVV10": 0.82, "PBEsol": 0.7, "LDA": 0.72, "RPBE": 0.72, "TASK": 0.9, "the_methods_agree_in_sign": "yes", "PBEsol_on_a_finer_k-mesh": 0.7}, "r²SCAN+rVV10_effective_screening_length_A": 0.027}}, "polarised_upwards": {"outcome": "It stays polar, with 99% of the bulk's polarisation across its middle.", "between_the_outermost_cation_planes_A": 17.11, "barriers_at_the_bottom_and_top_eV": {"HSE06's edges on r²SCAN+rVV10's line-up": {"for_electrons": [3.32, 2.5], "for_holes": [2.5, 3.32]}, "r²SCAN+rVV10": {"for_electrons": [3.2, 2.38], "for_holes": [1.85, 2.67]}, "PBEsol": {"for_electrons": [2.71, 2.01], "for_holes": [1.66, 2.36]}, "LDA": {"for_electrons": [2.8, 2.08], "for_holes": [1.67, 2.39]}, "RPBE": {"for_electrons": [2.79, 2.07], "for_holes": [1.69, 2.41]}, "TASK": {"for_electrons": [3.99, 3.08], "for_holes": [2.09, 2.99]}, "PBEsol_on_a_finer_k-mesh": {"for_electrons": [2.7, 2.01], "for_holes": [1.67, 2.36]}}, "upward_field_in_the_film_MV_per_cm": {"r²SCAN+rVV10": -4.8, "PBEsol": -4.1, "LDA": -4.2, "RPBE": -4.2, "TASK": -5.3}, "r²SCAN+rVV10_in_the_middle": {"upward_polarisation_of_its_structure_at_no_field_uC_per_cm2": 136.3, "upward_displacement_field_uC_per_cm2": 134.3, "strain_across_the_film_percent": -0.1}, "r²SCAN+rVV10_cation_planes_from_the_bottom": {"height_A": [0.0, 2.41, 4.82, 7.23, 9.64, 12.06, 14.48, 17.11], "cations'_offset_above_their_layer's_anions_A": [0.53, 0.55, 0.55, 0.54, 0.55, 0.55, 0.55, 0.59], "that_offset_in_the_bulk_A": [0.56, 0.56, 0.56, 0.56, 0.56, 0.56, 0.56, 0.56], "states_at_the_Fermi_level_per_eV_and_cation": [0.006, 0.00056, 6.9e-05, 1.5e-05, 8.3e-05, 0.0005, 0.0051, 0.037], "cations'_mean_Bader_charge_e": [2.36, 2.36, 2.36, 2.36, 2.36, 2.36, 2.36, 2.03]}, "r²SCAN+rVV10_interfaces": {"bottom": {"outermost_cations_to_the_electrode's_first_plane_A": 2.26, "that_plane's_buckling_A": 0.23, "outermost_non-metals'_heights_beyond_those_cations_A": {"N": [0.34, 0.35, 0.41, 0.48, 0.7, 0.7, 0.71]}, "contacts_from_the_film_to_the_electrode": [{"pair": "N–Mo", "per_nm2": 17.9, "shortest_and_mean_A": [1.97, 2.31]}, {"pair": "B–Mo", "per_nm2": 1.8, "shortest_and_mean_A": [2.42, 2.42]}, {"pair": "Al–Mo", "per_nm2": 16.1, "shortest_and_mean_A": [2.83, 2.98]}], "Bader_charge_of_the_electrode's_nearer_half_e_per_nm2": 3.83, "outermost_non-metals'_mean_Bader_charges_e": {"N": -2.14}, "search": "PET-MAD relaxed 192 structures, and DFT tried 2. In J/m² over the chosen one they had 0.00, 0.10 in r²SCAN+rVV10, roughly, and 0.00, 0.04 on PET-MAD."}, "top": {"outermost_cations_to_the_electrode's_first_plane_A": 2.02, "that_plane's_buckling_A": 0.26, "outermost_non-metals'_heights_beyond_those_cations_A": {"N": [-0.75, -0.73, -0.71, -0.69, -0.68, -0.44, -0.13]}, "contacts_from_the_film_to_the_electrode": [{"pair": "N–Mo", "per_nm2": 3.6, "shortest_and_mean_A": [2.34, 2.39]}, {"pair": "B–Mo", "per_nm2": 1.8, "shortest_and_mean_A": [2.44, 2.44]}, {"pair": "Al–Mo", "per_nm2": 23.3, "shortest_and_mean_A": [2.59, 2.87]}], "the_film_is_reconstructed_here": "Its outermost cations lie up to 1.7 Å from the bulk's sites.", "Bader_charge_of_the_electrode's_nearer_half_e_per_nm2": -2.65, "outermost_non-metals'_mean_Bader_charges_e": {"N": -2.34}, "search": "PET-MAD relaxed 192 structures, and DFT tried 4. In J/m² over the chosen one they had 0.01, 0.00, 0.21, 0.10 in r²SCAN+rVV10, roughly, and -0.01, 0.00, 0.13, 0.17 on PET-MAD."}}, "r²SCAN+rVV10_structure": {"formula": "N56B8Al48Mo27", "cell_A": [[8.015, 0.0, 0.0], [-4.021, 6.956, 0.0], [2.351, 1.25, 27.913]], "only_these_atoms_are_printed": "those from 0.7 Å inside the outermost cations' planes to 3.7 Å outside", "atoms_x_y_z_A": "Mo -2.64 4.60 -2.94; Mo 1.23 6.87 -2.93; Mo 1.28 2.35 -2.92; Mo 3.98 2.30 -2.38; Mo -0.03 4.63 -2.24; Mo 3.96 6.95 -2.15; N 0.51 6.27 -0.71; N -1.69 4.31 -0.70; N 1.15 3.36 -0.70; N 1.43 0.32 -0.48; N 3.99 2.31 -0.41; N 3.56 5.59 -0.35; N 7.06 1.09 -0.34; Al 1.81 5.04 -0.08; Al -0.57 2.89 -0.07; Al -1.29 6.05 -0.06; Al 5.25 0.91 -0.03; Al 4.59 4.08 -0.03; Al 2.16 1.93 0.01; B 0.08 0.03 0.26; N 4.59 4.20 16.42; N 1.68 5.01 16.43; B -2.93 5.62 16.59; N 5.14 0.99 16.67; N -3.84 6.71 16.98; Al -0.09 4.65 17.06; Al 2.82 3.62 17.11; Al 3.26 0.57 17.18; Al 0.56 1.65 17.20; Al 5.71 2.82 17.22; Al 2.31 6.48 17.42; Mo -3.05 5.85 19.02; Mo 4.99 1.17 19.09; Mo 1.01 3.51 19.27; Mo -0.36 5.84 19.71; Mo 3.68 3.49 19.75; Mo -0.35 1.24 19.80; Mo 2.36 5.83 20.49; Mo -1.69 3.57 20.51; Mo 2.33 1.16 20.53"}}, "run_times": ["r²SCAN+rVV10 relaxation of the film's bulk crystal in VASP (28 atoms): 6,604 s on 32 vCPUs (AMD EPYC).", "r²SCAN+rVV10, PBEsol, LDA, RPBE, TASK band edges of the film's bulk crystal in VASP (28 atoms): 261 s on 32 vCPUs (Intel Xeon).", "HSE06 band edges of the film's bulk crystal in VASP (28 atoms): 4,354 s on 32 vCPUs (AMD EPYC).", "r²SCAN+rVV10 Berry phases and PBEsol optical permittivity of the film's bulk crystal in VASP (28 atoms): 1,156 s on 32 vCPUs (AMD EPYC).", "r²SCAN+rVV10 relaxation of an electrode's bulk crystal in VASP (2 atoms): 164 s on 16 vCPUs (AMD EPYC).", "search for an interface's structure with the learned potential PET-MAD, 2 runs (83 atoms): 358 to 529 s each on 32 vCPUs (AMD EPYC).", "first relaxation of a capacitor with the learned potential PET-MAD, 6 runs (111 to 139 atoms): 16 to 22 s each on 8 vCPUs (AMD EPYC).", "r²SCAN+rVV10 relaxation of a capacitor in VASP, with steps from PET-MAD, 6 runs (111 to 139 atoms): 943 to 2,026 s each on 32 vCPUs (AMD EPYC, Intel Xeon).", "r²SCAN+rVV10 single point of a capacitor in VASP, with Bader charges by critic2 (139 atoms): 478 s on 32 vCPUs (AMD EPYC).", "PBEsol, LDA, RPBE single points of a capacitor in VASP (139 atoms): 406 s on 32 vCPUs (AMD EPYC).", "PBEsol single point of a capacitor in VASP (139 atoms): 522 s on 32 vCPUs (AMD EPYC).", "r²SCAN+rVV10 single point of a capacitor with spin in VASP (139 atoms): 892 s on 32 vCPUs (AMD EPYC).", "TASK single point of a capacitor in VASP (139 atoms): 505 s on 32 vCPUs (Intel Xeon).", "r²SCAN+rVV10 band edges and Berry phase of a crystal that repeats the film's middle in VASP (28 atoms): 192 s on 32 vCPUs (Intel Xeon)."]}